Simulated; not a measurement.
{"formula": "HgCl2", "space_group": "Pnma", "property": "relaxed structure and ground state", "method": {"name": "PBEsol", "program": "VASP 6.6.1", "in_general": "The crystal is relaxed with density functional theory in VASP, a plane-wave PAW code, using PBEsol, a GGA functional, with spin. DFT starts from a learned potential's guess (PET-MAD or PET-OMat) where that lies near the starting structure, and from the starting structure too where the guess goes far. A few collinear magnetic orders are tried wherever a moment survives, and the relaxation keeps the starting symmetry unless such an order lowers it. All this is at 0 K, for perfectly ordered crystals, without zero-point energy, spin–orbit coupling, a Hubbard U or long-range dispersion forces. VASP gives the energies, forces and stresses, and our own optimiser moves the atoms and the cell, with the stress corrected for the finite cutoff."}, "structure": {"cell": {"a": 13.637, "b": 6.177, "c": 4.007}, "sites": [["Hg", "4c", 0.1577, 0.25, 0.0982], ["Cl", "4c", 0.2942, 0.25, 0.4454], ["Cl", "4c", 0.5331, 0.25, 0.7887]], "relaxed_in": "PBEsol", "starting_structure": "a measured one from the Crystallography Open Database", "before_relaxation": {"space_group": "Pnma", "cell": {"a": 12.735, "b": 5.963, "c": 4.325}, "sites": [["Hg", "4c", 0.126, 0.25, 0.05], ["Cl", "4c", 0.255, 0.25, 0.406], ["Cl", "4c", 0.496, 0.25, 0.806]]}}, "values": {"volume_Å3_per_atom": 28.13, "density_g_per_cm3": 5.34, "formation_energy_eV_per_atom": -0.658, "band_gap_eV": 2.74, "least_direct_gap_eV": 2.74, "magnetic_order": "none"}, "measured": ["Measured at an unlisted temperature: a = 12.735 Å, b = 5.963 Å and c = 4.325 Å (Wyckoff, Crystal Structures, volume 1, 1963; COD 9009212). The relaxed volume is 2.8% larger. In the measured cell, the relaxed fractional coordinates put the farthest atom 0.53 Å from its measured place."], "notes_on_the_results": {"notes": ["Relaxed HgCl₂: space group Pnma, 12 atoms in the primitive cell, 28.13 Å³ per atom, 5.34 g/cm³", "Neighbours: Hg has 6 Cl (2 at 2.30 to 2.32 and 4 at 2.99 to 3.22 Å, the nearest two 174° apart). Cl1 has 4 Hg (1 at 2.32, 1 at 3.21 and 2 at 3.22 Å). Cl2 has 2 Hg at 2.30 and 2.99 Å (98° apart).", "The strongest bonds, judged by their lengths, form separate HgCl₂ groups, and the shortest contact between those is Hg–Cl at 2.99 Å.", "DFT ends in this structure both from the starting structure and from a learned potential's guess.", "Formation energy: −0.658 eV per atom, from solid Hg (space group R-3m) and Cl₂ molecules.", "Magnetism: no moments survive from a start with parallel spins.", "Band gap (PBEsol): 2.74 eV, direct, at Γ."]}, "run_times": {"this_calculation": ["VASP, PBEsol single point, 2 runs (12 atoms, spin-polarised, light settings): 42 s (12 k-points) and 79 s (18 k-points) on 16 vCPUs.", "The learned potential PET-OMat, finite-difference Hessian to precondition DFT's relaxation, 6 runs (12 atoms): 10 to 16 s each on 4 vCPUs (Intel Xeon), summing to 70 s.", "VASP, PBEsol relaxation, 6 runs (12 atoms): from 1.7 min (16 k-points, 4 steps) to 45 min (18 k-points, 13 steps) on 16 vCPUs, summing to 62 min.", "VASP, PBEsol single point with band energies (12 atoms, 30 k-points, bands at 71 k-points): 2.2 min on 16 vCPUs (Intel Xeon).", "Together these used 18 vCPU-hours."]}}